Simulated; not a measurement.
{"formula": "SrZn5", "space_group": "Pnma", "property": "electric field gradients and quadrupole couplings", "method": {"name": "r²SCAN", "program": "dft", "known_error": "In our tests on 74 crystals, 83 quadrupole couplings of various elements lay typically 10% from the measured ones, and within 25% four times in five, though small ones can be far off."}, "notes": ["The gradients are for atoms at rest. Vzz is the tensor's principal value of largest size. A coupling is the size of eQVzz/h, for the isotope's tabulated quadrupole moment Q (Stone, IAEA, INDC(NDS)-0833, 2021). A site's number counts its element's sites in the structure's order."], "caution": "Some of these results are doubtful; see the notes after them.", "structure": {"cell": {"a": 12.963, "b": 5.213, "c": 6.65}, "sites": [["Sr", "4c", 0.089, 0.25, 0.1407], ["Zn", "4c", 0.2877, 0.25, 0.8323], ["Zn", "4c", 0.2923, 0.25, 0.4495], ["Zn", "4c", 0.48, 0.25, 0.9071], ["Zn", "8d", 0.1446, -0.0002, 0.648]], "relaxed_in": "r²SCAN", "starting_structure": "a measured one from the Crystallography Open Database"}, "values": {"sites": {"Sr": {"Vzz_1e21_V_per_m2": 3.56, "asymmetry": 0.2, "isotope": "87Sr", "quadrupole_coupling_size_MHz": 26.2, "highest_NQR_line_MHz": 4.36}, "Zn1": {"Vzz_1e21_V_per_m2": -2.27, "asymmetry": 0.35, "Vzz_axis": "at 33° to its shortest bond (to Zn)", "isotope": "67Zn", "quadrupole_coupling_size_MHz": 6.71, "highest_NQR_line_MHz": 1.97}, "Zn2": {"Vzz_1e21_V_per_m2": 4.57, "asymmetry": 0.53, "Vzz_axis": "at 87° to its shortest bond (to Zn)", "isotope": "67Zn", "quadrupole_coupling_size_MHz": 13.5, "highest_NQR_line_MHz": 3.86}, "Zn3": {"Vzz_1e21_V_per_m2": -4.16, "asymmetry": 0.8, "Vzz_axis": "at 31° to its shortest bond (to Zn)", "isotope": "67Zn", "quadrupole_coupling_size_MHz": 12.3, "highest_NQR_line_MHz": 3.36}, "Zn4": {"Vzz_1e21_V_per_m2": -1.69, "asymmetry": 0.76, "Vzz_axis": "at 31° to its shortest bond (to Zn)", "isotope": "67Zn", "quadrupole_coupling_size_MHz": 4.99, "highest_NQR_line_MHz": 1.37}}}, "ground_state": {"method": "r²SCAN", "program": "dft", "energy_above_hull_meV_per_atom": 0, "magnetic_order": "none"}, "notes_on_the_results": {"notes": ["At Sr, a coarser mesh of k-points may change the gradient by up to a quarter, or by 0.04 × 10²¹ V/m² where it is small."]}, "run_times": {"this_property": ["r²SCAN single point with electric field gradients, 2 runs (24 atoms): 24 s (210 k-points) and 29 s (448 k-points) on 16 vCPUs (AMD EPYC)."]}}